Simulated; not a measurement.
{"formula": "HoCoB5O10", "space_group": "P2_1/c", "property": "Bader charges", "method": {"name": "r²SCAN+U (U = 2.3 eV on Co), with Bader's analysis of the density", "program": "our DFT code", "known_error": "In our tests on ten compounds of lanthanides with 4f in the core, our DFT code's charge on the lanthanide was 0.03 to 0.08 e higher than VASP's, and no other element's differed by more."}, "notes": ["Sites are numbered by element in the order of the structure's list, and are given only where an element's atoms differ by 0.05 e or more.", "A Bader charge is not an oxidation state: in a salt it's usually smaller, and in an alloy it also counts how the atoms share the space.", "Our own script averages the atoms' charges, and gives any maximum of the density on a bond between two like atoms of a non-metal or metalloid to those atoms.", "The remaining notes are on the crystal's structure and ground state.", "Ho is calculated as trivalent, with its 4f electrons held in the core, so their moment and levels are left out. Its PAW file is pslibrary's, regenerated with an added f projector that was set by agreement with VASP.", "In our tests on oxides, the gap in r²SCAN with a U missed measured ones by 0.5 eV on average, and was about as often too wide as too narrow.", "r²SCAN+U can choose the wrong magnetic order, or give one to a crystal that really has none."], "caution": "The crystal's structure or ground state is in some doubt; see the notes after the results.", "structure": {"cell": {"a": 8.484, "b": 7.591, "c": 12.187, "beta": 129.92}, "sites": [["Ho", "4e", 0.0589, 0.1843, 0.2418], ["Co", "4e", 0.4684, 0.5967, 0.8692], ["B", "4e", 0.0825, 0.6752, 0.6023], ["B", "4e", 0.151, 0.6024, 0.9893], ["B", "4e", 0.2801, 0.0325, 0.0569], ["B", "4e", 0.3356, 0.5729, 0.252], ["B", "4e", 0.4748, 0.188, 0.9097], ["O", "4e", 0.0245, 0.7322, 0.9764], ["O", "4e", 0.0999, 0.1113, 0.921], ["O", "4e", 0.114, 0.5564, 0.8686], ["O", "4e", 0.1874, 0.7038, 0.2258], ["O", "4e", 0.2295, 0.5281, 0.6481], ["O", "4e", 0.3053, 0.5325, 0.1201], ["O", "4e", 0.31, 0.0932, 0.7988], ["O", "4e", 0.3307, 0.6245, 0.5104], ["O", "4e", 0.4191, 0.1519, 0.4274], ["O", "4e", 0.4589, 0.1478, 0.1416]], "relaxed_in": "r²SCAN+U (U = 2.3 eV on Co)", "starting_structure": "a measured one from the Crystallography Open Database"}, "values": {"mean_charges_e": {"Ho": 2.31, "Co": 1.46, "B": 2.43, "O": -1.59}, "charges_of_unlike_sites_e": {"O1": -1.62, "O2": -1.61, "O3": -1.55, "O4": -1.59, "O5": -1.59, "O6": -1.61, "O7": -1.62, "O8": -1.63, "O9": -1.53, "O10": -1.59}, "mean_basin_volumes_Å3": {"Ho": 12.7, "Co": 9.7, "B": 1.3, "O": 12.2}}, "ground_state": {"method": "r²SCAN+U", "program": "our DFT code", "energy_above_hull_meV_per_atom": 2, "magnetic_order_without_4f_moments": "ferromagnetic", "kind_of_order_is_decided_in_this_method": false}, "notes_on_the_results": {"notes": ["The remaining notes are on the crystal's structure and ground state.", "The magnetic order is undecided, since the lowest states are too close to rank with confidence."]}, "run_times": {"this_property": ["Our DFT code, r²SCAN+U single point with Bader charges (68 atoms, 72 k-points, spin-polarised): 3.2 min on 16 vCPUs (AMD EPYC)."]}}